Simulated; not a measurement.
{"series": "Ions by the loss of NH2 from SiMeₙ(NH2), in the gas", "what_changes": "the number of Me ligands, n", "about": "These values are gathered from the members' own records, and the series may have further members that aren't given here. A pair of members is compared in the methods that have both. The methods disagree on it if two put it in opposite orders, each by more than any stated margin, and it's otherwise too close to tell if one is within that margin. Signs are counted likewise. A percentage is null where the mean size is within the margin. Agreement between methods doesn't show that they're right.", "quantities": [{"quantity": "the threshold at 0 K of dissociative attachment, with the electron on what is lost, in eV", "methods_and_checks": ["A threshold is the least energy that an electron has to bring for the parts at rest, with no barrier or resonance calculated, and a negative one means that the step gives out energy. Single points in PySCF, in a triple-zeta basis with diffuse functions (quadruple zeta for CCSD(T)), on ωB97X-D3(BJ) structures, with a shared spin–orbit shift and, unless the value is vertical, zero-point energy. A member may never have been made. Each ion has the lowest form that any start reached. Other isomers weren't searched for, and may lie lower. Thresholds of attachment aren't checked against measurements."], "members": [{"member": "e⁻ + Si(NH2) → Si + NH2⁻", "ωB97M-V": 3.76, "PBE0-D3(BJ)": 3.8, "r²SCAN-D4": 3.76, "B2GP-PLYP-D3(BJ)": 3.69, "CCSD(T)": 3.62}, {"member": "e⁻ + SiMe(NH2) → SiMe + NH2⁻", "ωB97M-V": 3.91, "PBE0-D3(BJ)": 3.85, "r²SCAN-D4": 3.79, "B2GP-PLYP-D3(BJ)": 3.82, "CCSD(T)": 3.78}, {"member": "e⁻ + SiMe2(NH2) → SiMe2 + NH2⁻", "ωB97M-V": 2.66, "PBE0-D3(BJ)": 3.0, "r²SCAN-D4": 3.05, "B2GP-PLYP-D3(BJ)": 2.83, "CCSD(T)": 2.67}, {"member": "e⁻ + SiMe3(NH2) → SiMe3 + NH2⁻", "ωB97M-V": 4.05, "PBE0-D3(BJ)": 3.9, "r²SCAN-D4": 3.81, "B2GP-PLYP-D3(BJ)": 3.94, "CCSD(T)": 3.92}], "agreement": {"margin": 0.05, "all methods": {"on_each_member's_sign": {"agree": 4, "disagree": 0}, "on_each_pair's_order": {"agree": 3, "disagree": 0, "too_close_to_tell": 3}}, "PBE0-D3(BJ) against ωB97M-V": {"on_each_member's_sign": {"agree": 4, "disagree": 0}, "on_each_pair's_order": {"agree": 4, "disagree": 0, "too_close_to_tell": 2}, "mean_difference": 0.0425, "mean_absolute_difference_as_percent_of_the_mean_size": 4.1, "mean_absolute_difference_in_changes_between_members_as_percent_of_their_mean_size": 36.3}, "r²SCAN-D4 against ωB97M-V": {"on_each_member's_sign": {"agree": 4, "disagree": 0}, "on_each_pair's_order": {"agree": 3, "disagree": 0, "too_close_to_tell": 3}, "mean_difference": 0.0075, "mean_absolute_difference_as_percent_of_the_mean_size": 5.2, "mean_absolute_difference_in_changes_between_members_as_percent_of_their_mean_size": 46.5}, "B2GP-PLYP-D3(BJ) against ωB97M-V": {"on_each_member's_sign": {"agree": 4, "disagree": 0}, "on_each_pair's_order": {"agree": 6, "disagree": 0}, "mean_difference": -0.025, "mean_absolute_difference_as_percent_of_the_mean_size": 3.1, "mean_absolute_difference_in_changes_between_members_as_percent_of_their_mean_size": 19.9}, "CCSD(T) against ωB97M-V": {"on_each_member's_sign": {"agree": 4, "disagree": 0}, "on_each_pair's_order": {"agree": 6, "disagree": 0}, "mean_difference": -0.0975, "mean_absolute_difference_as_percent_of_the_mean_size": 2.9, "mean_absolute_difference_in_changes_between_members_as_percent_of_their_mean_size": 10.4}}}, {"quantity": "the threshold at 0 K of dissociative ionisation, in eV", "methods_and_checks": ["A threshold is the least energy that an electron has to bring for the parts at rest, with no barrier or resonance calculated, and a negative one means that the step gives out energy. Single points in PySCF, in a triple-zeta basis with diffuse functions (quadruple zeta for CCSD(T)), on ωB97X-D3(BJ) structures, with a shared spin–orbit shift and, unless the value is vertical, zero-point energy. A member may never have been made. Each ion has the lowest form that any start reached. Other isomers weren't searched for, and may lie lower. The check that follows covers only the members that are marked as within it. On 16 measured thresholds of dissociative ionisation (of halomethanes, three hydrides and three carbonyls), ωB97M-V is off by a mean of 0.25 eV (2.1%), which passes the limit of 3% that was set beforehand, as do its trends."], "members": [{"member": "e⁻ + Si(NH2) → Si⁺ + NH2 + 2 e⁻", "ωB97M-V": 12.33, "PBE0-D3(BJ)": 12.53, "r²SCAN-D4": 12.59, "B2GP-PLYP-D3(BJ)": 12.34, "CCSD(T)": 12.45}, {"member": "e⁻ + SiMe(NH2) → SiMe⁺ + NH2 + 2 e⁻", "ωB97M-V": 11.37, "PBE0-D3(BJ)": 11.48, "r²SCAN-D4": 11.49, "B2GP-PLYP-D3(BJ)": 11.42, "CCSD(T)": 11.51}, {"member": "e⁻ + SiMe2(NH2) → SiMe2⁺ + NH2 + 2 e⁻", "ωB97M-V": 11.07, "PBE0-D3(BJ)": 11.1, "r²SCAN-D4": 11.07, "B2GP-PLYP-D3(BJ)": 11.11, "CCSD(T)": 11.24}, {"member": "e⁻ + SiMe3(NH2) → SiMe3⁺ + NH2 + 2 e⁻", "ωB97M-V": 10.77, "PBE0-D3(BJ)": 10.67, "r²SCAN-D4": 10.63, "B2GP-PLYP-D3(BJ)": 10.74, "CCSD(T)": 10.9}], "agreement": {"margin": 0.05, "all methods": {"on_each_member's_sign": {"agree": 4, "disagree": 0}, "on_each_pair's_order": {"agree": 6, "disagree": 0}}, "PBE0-D3(BJ) against ωB97M-V": {"on_each_member's_sign": {"agree": 4, "disagree": 0}, "on_each_pair's_order": {"agree": 6, "disagree": 0}, "mean_difference": 0.06, "mean_absolute_difference_as_percent_of_the_mean_size": 1.0, "mean_absolute_difference_in_changes_between_members_as_percent_of_their_mean_size": 19.7}, "r²SCAN-D4 against ωB97M-V": {"on_each_member's_sign": {"agree": 4, "disagree": 0}, "on_each_pair's_order": {"agree": 6, "disagree": 0}, "mean_difference": 0.06, "mean_absolute_difference_as_percent_of_the_mean_size": 1.1, "mean_absolute_difference_in_changes_between_members_as_percent_of_their_mean_size": 26.5}, "B2GP-PLYP-D3(BJ) against ωB97M-V": {"on_each_member's_sign": {"agree": 4, "disagree": 0}, "on_each_pair's_order": {"agree": 6, "disagree": 0}, "mean_difference": 0.0175, "mean_absolute_difference_as_percent_of_the_mean_size": 0.3, "mean_absolute_difference_in_changes_between_members_as_percent_of_their_mean_size": 5.4}, "CCSD(T) against ωB97M-V": {"on_each_member's_sign": {"agree": 4, "disagree": 0}, "on_each_pair's_order": {"agree": 6, "disagree": 0}, "mean_difference": 0.14, "mean_absolute_difference_as_percent_of_the_mean_size": 1.2, "mean_absolute_difference_in_changes_between_members_as_percent_of_their_mean_size": 3.2}}}, {"quantity": "the threshold at 0 K of dissociative attachment, with the electron on what remains, in eV", "methods_and_checks": ["A threshold is the least energy that an electron has to bring for the parts at rest, with no barrier or resonance calculated, and a negative one means that the step gives out energy. Single points in PySCF, in a triple-zeta basis with diffuse functions (quadruple zeta for CCSD(T)), on ωB97X-D3(BJ) structures, with a shared spin–orbit shift and, unless the value is vertical, zero-point energy. A member may never have been made. Each ion has the lowest form that any start reached. Other isomers weren't searched for, and may lie lower. Thresholds of attachment aren't checked against measurements."], "members": [{"member": "e⁻ + Si(NH2) → Si⁻ + NH2", "ωB97M-V": 3.15, "PBE0-D3(BJ)": 2.9, "r²SCAN-D4": 2.77, "B2GP-PLYP-D3(BJ)": 3.09, "CCSD(T)": 2.94}, {"member": "e⁻ + SiMe(NH2) → SiMe⁻ + NH2", "ωB97M-V": 3.88, "PBE0-D3(BJ)": 3.49, "r²SCAN-D4": 3.32, "B2GP-PLYP-D3(BJ)": 3.72, "CCSD(T)": 3.67}, {"member": "e⁻ + SiMe2(NH2) → SiMe2⁻ + NH2", "ωB97M-V": 3.0, "PBE0-D3(BJ)": 2.99, "r²SCAN-D4": 2.93, "B2GP-PLYP-D3(BJ)": 3.06, "CCSD(T)": 2.95}, {"member": "e⁻ + SiMe3(NH2) → SiMe3⁻ + NH2", "ωB97M-V": 3.8, "PBE0-D3(BJ)": 3.72, "r²SCAN-D4": 3.66, "B2GP-PLYP-D3(BJ)": 3.81, "CCSD(T)": 3.73}], "agreement": {"margin": 0.05, "all methods": {"on_each_member's_sign": {"agree": 4, "disagree": 0}, "on_each_pair's_order": {"agree": 4, "disagree": 2}}, "PBE0-D3(BJ) against ωB97M-V": {"on_each_member's_sign": {"agree": 4, "disagree": 0}, "on_each_pair's_order": {"agree": 4, "disagree": 2}, "mean_difference": -0.182, "mean_absolute_difference_as_percent_of_the_mean_size": 5.3, "mean_absolute_difference_in_changes_between_members_as_percent_of_their_mean_size": 39.8}, "r²SCAN-D4 against ωB97M-V": {"on_each_member's_sign": {"agree": 4, "disagree": 0}, "on_each_pair's_order": {"agree": 4, "disagree": 2}, "mean_difference": -0.287, "mean_absolute_difference_as_percent_of_the_mean_size": 8.3, "mean_absolute_difference_in_changes_between_members_as_percent_of_their_mean_size": 52.0}, "B2GP-PLYP-D3(BJ) against ωB97M-V": {"on_each_member's_sign": {"agree": 4, "disagree": 0}, "on_each_pair's_order": {"agree": 4, "disagree": 1, "too_close_to_tell": 1}, "mean_difference": -0.0375, "mean_absolute_difference_as_percent_of_the_mean_size": 2.1, "mean_absolute_difference_in_changes_between_members_as_percent_of_their_mean_size": 22.2}, "CCSD(T) against ωB97M-V": {"on_each_member's_sign": {"agree": 4, "disagree": 0}, "on_each_pair's_order": {"agree": 4, "disagree": 1, "too_close_to_tell": 1}, "mean_difference": -0.135, "mean_absolute_difference_as_percent_of_the_mean_size": 3.9, "mean_absolute_difference_in_changes_between_members_as_percent_of_their_mean_size": 18.8}}}]}